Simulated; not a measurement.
{"formula": "ZrMnAl2", "space_group": "Cmcm", "property": "plasma frequency and Fermi velocity", "method": {"name": "r²SCAN", "program": "The DFT code and BoltzTraP2 26.3.1", "known_error": "In our tests on 28 metals, its plasma frequencies missed the measured ones by 13% in the median and were mostly too high, most of all in the magnets Fe and FeSn, at 1.7 and 2.6 times the measured."}, "notes": ["BoltzTraP2 interpolated the bands from 264 irreducible k-points. The sums over the Fermi surface are at 300 K, without spin–orbit coupling. The plasma frequency is Drude's, unscreened. All electrons are taken to have one mean free path λ, which isn't calculated. Correlations that make electrons heavier are left out.", "These are the figures of the magnetic order that is given, and can change much with that order.", "The remaining notes are on the crystal's structure and ground state.", "r²SCAN can give a metal moments that are too large, or that the real one lacks, and can choose the wrong order."], "structure": {"cell": {"a": 4.182, "b": 9.891, "c": 6.565}, "sites": [["Zr", "4c", 0, 0.0752, 0.25], ["Mn", "4c", 0, 0.7915, 0.25], ["Al", "8f", 0, 0.3691, 0.0528]], "relaxed_in": "r²SCAN", "starting_structure": "a calculated one from the Alexandria database"}, "values": {"plasma_frequency_eV": 3.07, "rms_fermi_velocity_1e5_m_per_s": 4.69, "resistivity_times_mean_free_path_1e-16_ohm_m2": 27.2, "lowest_plasma_frequency_eV": 2.64, "highest_plasma_frequency_eV": 3.46, "resistivity_times_mean_free_path_along_best_axis_1e-16_ohm_m2": 22.3, "resistivity_times_mean_free_path_along_worst_axis_1e-16_ohm_m2": 34.7, "spin_polarisation_of_current_percent": 29}, "ground_state": {"method": "r²SCAN", "program": "dft", "energy_above_hull_meV_per_atom": 70, "magnetic_order": "ferromagnetic"}, "notes_on_the_results": {"notes": ["The plasma frequency is 3.46 eV along b, 3.04 along a and 2.64 along c, with a root mean square of 3.07.", "The resistivity times λ is 22.3 × 10⁻¹⁶ Ω m² along b, 27.2 along a and 34.7 along c, with a harmonic mean of 27.2.", "The mean plasma frequency is 2.46 eV for the majority spin and 1.83 eV for the minority spin, which add in squares. In these sums the two spins have 0.13 and 0.15 states per eV and atom, with root-mean-square velocities of 5.61 and 3.77 × 10⁵ m/s. With one relaxation time, the current's spin polarisation is 29%, in favour of the majority spin."]}, "run_times": {"this_property": ["r²SCAN single point with band energies, 3 runs (8 atoms, 750 k-points, spin-polarised): from 10 s (bands at 264 k-points) to 22 s (bands at 320 k-points) on 16 vCPUs, summing to 47 s.", "BoltzTraP2, band interpolation and Boltzmann transport, 2 runs (8 atoms): 7 s (12 bands, 108 irreducible k-points) and 8 s (11 bands, 264 irreducible k-points) on 4 vCPUs (Intel Xeon).", "Together these used 14 vCPU-minutes."]}}